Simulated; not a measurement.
{"formula": "Sr2MnNi3Ge4", "space_group": "P-4m2", "property": "Bader charges", "method": {"name": "r²SCAN, with Bader's analysis of the density", "program": "our DFT code", "known_error": "In our tests on over 100 crystals, our DFT code's and VASP's mean charges of an element differed by 0.01 e in the median, and by about 0.3 e at most, in perchlorates, where our DFT code's match a calculation with all the electrons."}, "notes": ["Sites are numbered by element in the order of the structure's list, and are given only where an element's atoms differ by 0.05 e or more.", "A Bader charge is not an oxidation state: in a salt it's usually smaller, and in an alloy it also counts how the atoms share the space.", "Our own script averages the atoms' charges, and gives any maximum of the density on a bond between two like atoms of a non-metal or metalloid to those atoms.", "Electrons between the atoms, as in an electride, count as an atom's unless the density has a maximum there.", "The remaining notes are on the crystal's structure and ground state.", "r²SCAN can give a metal moments that are too large, or that the real one lacks, and can choose the wrong order."], "values": {"mean_charges_e": {"Sr": 1.36, "Mn": 0.51, "Ni": -0.4, "Ge": -0.51}, "charges_of_unlike_sites_e": {"Ni1": -0.32, "Ni2": -0.44, "Ge1": -0.21, "Ge2": -0.2, "Ge3": -0.81}, "mean_basin_volumes_Å3": {"Sr": 17.4, "Mn": 14.2, "Ni": 15.9, "Ge": 20.6}}, "structure": {"cell": {"a": 4.207, "c": 10.112}, "sites": [["Sr", "2g", 0, 0.5, 0.2549], ["Mn", "1a", 0, 0, 0], ["Ni", "1b", 0.5, 0.5, 0], ["Ni", "2g", 0, 0.5, 0.617], ["Ge", "1c", 0.5, 0.5, 0.5], ["Ge", "1d", 0, 0, 0.5], ["Ge", "2g", 0, 0.5, 0.8671]], "relaxed_in": "r²SCAN", "starting_structure": "a calculated one from the Alexandria database"}, "ground_state": {"method": "r²SCAN", "program": "our DFT code", "energy_above_hull_meV_per_atom": 59, "magnetic_order": "ferromagnetic"}, "run_times": {"this_property": ["Our DFT code, r²SCAN single point with Bader charges (10 atoms, 576 k-points, spin-polarised): 43 s on 16 vCPUs (AMD EPYC)."]}}